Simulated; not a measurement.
{"formula": "Cs2Cd3Te4", "space_group": "Ibam", "property": "an insulator's band gap by Slater's half-occupation idea, a semilocal stand-in for GW", "method": {"name": "the DFT-1/2 method, starting from the crystal as relaxed in r²SCAN+rVV10", "program": "VASP 6.6.1; Quantum ESPRESSO 7.5 for the free atoms' tabulated potentials", "run_in": "PBEsol-1/2", "in_general": "Ferreira, Marques and Teles's method (2008) adds to PBEsol the change in an atom's potential on losing half an electron, cut off to give the widest gap. It is self-consistent, without spin–orbit coupling. Against Tran and Blaha's measured gaps (2017), ours average 0.3 eV too wide for 32 semiconductors (at worst 1.0), and too narrow for five wide-gap oxides (0.5), seven wide-gap halides (1.0), and copper(I) oxide and halides (0.9). Quantum ESPRESSO's atomic code gives that change in the potential, and VASP the levels. Our own scripts trim the change, add it to the PAW data, choose the shells and radii, and find the band edges.", "caveats": ["Its base functional and its rule for d shells were kept here partly because the alternatives overshot measured gaps further, and this crystal may have been among those compared."]}, "caution": "Some of these results are doubtful; see the notes after them.", "structure": {"cell": {"a": 6.716, "b": 13.124, "c": 15.493}, "sites": [["Cs", "8j", 0.2309, 0.3779, 0], ["Cd", "4a", 0, 0, 0.25], ["Cd", "8g", 0, 0.2719, 0.25], ["Te", "16k", 0.2267, 0.8699, 0.3595]], "relaxed_in": "r²SCAN+rVV10", "starting_structure": "a measured one from the Crystallography Open Database"}, "values": {"band_gap_in_PBEsol-1/2_in_eV": 2.81, "excess_of_the_least_direct_gap_over_the_band_gap_in_PBEsol-1/2_in_eV": 0}, "notes_on_the_results": {"notes": ["Band gap in PBEsol-1/2, by VASP, on the structure that r²SCAN+rVV10 gave: 2.81 eV, direct, at Γ.", "In plain PBEsol, the valence top's projection on the atoms' orbitals is 84% Te p. Half an electron was taken from Te 5p.", "The radius was scanned on a coarser k-mesh, where plain PBEsol gives a gap of 1.57 eV. With Te 5p's potential cut off at 2.12, 2.47 and 2.90 Å, the gap is 2.75, 2.77 and 2.38 eV, so 2.30 Å was taken, at the peak of a curve through those.", "With the correction, Cd 4d holds 11% of the top on that mesh, short of the quarter from which a shell is corrected. Correcting it too would give 2.99 eV there, in place of 2.81. That threshold is only a convention, and a like crystal may fall on its other side.", "With the correction, the projection is 82% Te p and 11% Cd d at the valence top, and 38% Cd s, 28% Te s, 19% Te p and 14% Cs s at the conduction bottom. Only 51% of the bottom projects on the atoms' orbitals, so much of it lies outside their spheres, which those shares don't show.", "Band gap in r²SCAN+rVV10 itself, by our DFT code in the ground state: 2.17 eV, direct, at Γ."]}, "run_times": {"this_calculation": ["VASP, PBEsol-1/2 ground state and band-edge search, with the coarser runs that choose the correction (18 atoms, 24 k-points): 11 min on 16 vCPUs (AMD EPYC)."]}}